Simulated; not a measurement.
{"formula": "Ba2YGaTe5", "space_group": "Cmc2_1", "property": "point defect", "of": {"defect": "Ga on Y's site"}, "method": {"name": "r²SCAN+rVV10 supercell at one k-point, searched from several starting structures in PBEsol, corrected for its size, and set against HSE06's band edges", "program": "VASP 6.6.1, with our DFT code for the band edges and the permittivity, and pydefect 0.10.1 for the correction", "known_error": "This sort of defect wasn't checked systematically, but donors' levels deeper than 0.1 eV were 0.4 eV from measured ones on average, and anion vacancies' 0.6 eV; formation energies were 0.5 eV off for Schottky and Frenkel pairs, nearly all in halides, and a like calculation of neutral oxygen vacancies was 0.8 eV off."}, "notes": ["Charges from +2 to −2 were calculated, in a supercell of 54 atoms whose images lie 12.1 Å apart. There, at one mean-value k-point, away from Γ, VASP relaxed 18 defect structures with PBEsol, and then, with r²SCAN+rVV10, the best at each charge that the defect held. A relaxation stops, often at its first step in the second functional, once it is predicted to gain under 4 meV more in the first or 8 meV in the second, and that gain is counted. One that runs out of steps may have up to 50 meV left. The size correction (after Kumagai and Oba) uses a static permittivity of 13.4 to 14.4 by axis.", "The remaining notes are on the crystal's structure and ground state.", "Without spin–orbit coupling, a narrow gap in r²SCAN+rVV10 of a compound of Sb, Te, Hg or Tl can be too wide as well as too narrow.", "With spin–orbit coupling a gap in r²SCAN+rVV10 is usually too narrow, so it needn't be nearer the real one than the gap without."], "caution": "Some of these results are doubtful; see the notes after them.", "values": {"host_band_gap_eV": 1.08, "stable_charges": [0], "transition_levels": [], "formation_energy_with_fermi_level_at_valence_band_top_eV": {"+2": 1.07, "+1": 1.26, "0": 0.85, "-1": 2.07, "-2": 3.29}, "formation_energy_with_fermi_level_in_mid_gap_eV": 0.85, "growth_for_these_energies": {"favours_the_defect": "most", "chemical_potentials_from_elements_at_0_K_eV": {"Ga": -0.2, "Y": -3.42}, "in_equilibrium_with": ["solid BaTe from the Materials Project", "solid BaGa₂Te₄ (structure by analogy)"]}, "opposite_growth": {"chemical_potentials_from_elements_at_0_K_eV": {"Ga": -1.04, "Y": -4.25}, "in_equilibrium_with": ["solid BaTe from the Materials Project", "solid BaY₂Te₄ from the Materials Project"], "adds_to_formation_energy_eV": 0.01}}, "structure": {"cell": {"a": 4.467, "b": 20.16, "c": 14.149}, "sites": [["Ba", "4a", 0, 0.1215, 0], ["Ba", "4a", 0, 0.1268, 0.3612], ["Y", "4a", 0, 0.204, 0.6625], ["Ga", "4a", 0, 0.4405, 0.2609], ["Te", "4a", 0, 0.0439, 0.653], ["Te", "4a", 0, 0.2969, 0.0175], ["Te", "4a", 0, 0.3126, 0.3168], ["Te", "4a", 0, 0.3518, 0.6795], ["Te", "4a", 0, 0.4984, 0.9207]], "relaxed_in": "r²SCAN+rVV10", "starting_structure": "a measured one from the Crystallography Open Database"}, "ground_state": {"method": "r²SCAN+rVV10", "program": "our DFT code", "energy_above_hull_meV_per_atom": 0, "magnetic_order": "none"}, "notes_on_the_results": {"notes": ["Aligned by the mean electrostatic potential, HSE06's valence-band top lies 0.23 eV below r²SCAN+rVV10's, and its conduction-band bottom 0.17 eV above r²SCAN+rVV10's, whose gap is 0.68 eV with the supercell's settings. These values leave out spin–orbit coupling, which narrows the ground state's gap by 0.23 eV. Unless it is said below, a deep level stays put while those edges move, so its depth changes by that edge's shift.", "The defect is neutral at every Fermi level, with no level in the gap. No positive state was found to be stable in the gap (though the crossing (+2/0) lies only 0.11 eV inside the valence band). No negative state was found to be stable in the gap (though the crossing (0/−1) lies only 0.14 eV inside the conduction band).", "At a charge of 0, it has 4 Te at 2.63 to 2.73 Å, where Y had 6 Te at 2.99 to 3.23 Å (of which 2 Te are now 3.86 Å away), and lies 0.7 Å off the site.", "At a charge of +2 it or the atoms near it can rearrange, but the best such structure that was found misses being stable by 0.22 eV where it comes nearest: it has 4 Te at 2.57 to 2.64 Å, where Y had 6 Te at 2.99 to 3.23 Å (of which 2 Te are now 3.54 to 4.29 Å away), and lies 1.1 Å off the site, and one Te atom has moved 1.3 Å towards the defect's site, and two Te have formed a bond of 2.78 Å.", "At a charge of +1, where it isn't stable, the last carriers may be the band's own, which only so small a cell holds near the defect. An electron that might trap itself beside it wasn't sought. Only the nearest neighbours are listed, so longer bonds may be left out."]}, "run_times": {"this_property": ["Our DFT code, r²SCAN single point (18 atoms, 20 k-points): 29 s on 4 vCPUs (AMD EPYC).", "Our DFT code, r²SCAN single point (18 atoms, 81 k-points): 22 s on 16 vCPUs (AMD EPYC).", "Our DFT code, r²SCAN single point with band energies, 2 runs (18 atoms, 40 k-points): 23 s (bands at 16 k-points) and 54 s (bands at 66 k-points) on 16 vCPUs (AMD EPYC).", "Our DFT code, r²SCAN single point with band energies (18 atoms, 40 k-points, bands at 4 k-points): 37 s on 4 vCPUs (AMD EPYC 9R45).", "Our DFT code, HSE06 single point with band energies (18 atoms, 24 k-points, bands at 1 k-point): 4.0 min on 32 vCPUs (AMD EPYC).", "Our DFT code, r²SCAN DFPT Γ-point phonons, permittivity and Born charges with their ground state (18 atoms, 81 k-points, further k-points of its own for the field's response): 16 s on one H100 GPU.", "pydefect, finite-size charge corrections, 22 runs: 2 to 4 s each on 4 vCPUs (AMD EPYC), summing to 64 s.", "Its runs, timed or not, include those on the perfect crystal, and any on an element, but not those behind its hull of competing phases."]}}